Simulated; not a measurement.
{"formula": "Sn5Te4S", "space_group": "I4/mmm", "property": "optical response and colour of a metal", "method": {"name": "r²SCAN+rVV10", "program": "dft", "known_error": "In our tests on 21 metals, its reflectance near 633 nm missed the measured one by 4 percentage points in the median, but by 19 to 28 in copper, TiN and AuAl₂, and in an earlier test by 38 in VN."}, "notes": ["The spectrum is that of independent particles, without local fields or spin–orbit coupling. The free electrons' damping isn't calculated, but taken as 0.1 eV. The transitions between bands are smeared by 0.1 eV, and their lifetimes, which would smooth peaks and dips, are left out.", "A reflectance is a flat surface's at normal incidence, and the colour is that of its mirror reflection in daylight. They and ε are means over polarisations. The film is free-standing and has that mean ε, and the sunlight is AM1.5G. The sphere is far smaller than the wavelength, and a value for a range is a mean over photon energy."], "caution": "Some of these results are doubtful; see the notes after them.", "structure": {"cell": {"a": 4.416, "c": 31.101}, "sites": [["Sn", "2a", 0, 0, 0], ["Sn", "4e", 0, 0, 0.2016], ["Sn", "4e", 0, 0, 0.408], ["Te", "4e", 0, 0, 0.0995], ["Te", "4e", 0, 0, 0.3021], ["S", "2b", 0, 0, 0.5]], "relaxed_in": "r²SCAN+rVV10", "starting_structure": "a calculated one from the Alexandria database"}, "values": {"unscreened_plasma_energy_of_free_electrons_eV": null, "polarisation_of_plasmon_and_onset": "none, as they are those of the mean ε", "lowest_plasmon_eV": null, "interband_onset_eV": null, "reflectance_percent": {"450 nm": 68, "550 nm": 71, "633 nm": 72, "650 nm": 71}, "permittivity_at_633_nm": {"ε1": -13, "ε2": 50}, "interband_ε2": {"0.5 eV": 18, "0.75 eV": 24, "1 eV": 39, "1.25 eV": 53, "1.5 eV": 61, "2 eV": 47, "3 eV": 16, "5 eV": 2.7}, "plasmonic_quality_−ε1/ε2_at_633_nm": 0.26, "colour_CIELAB": {"L*": 87, "a*": 1, "b*": 2, "C*": 2}, "sunlight_absorbed_by_an_opaque_piece_percent": 33, "daylight_through_a_10_nm_film_percent": 11, "width_of_hyperbolic_range_eV": 0.0, "absorption_of_a_small_sphere_in_water_um2_per_um3": {"400 to 700 nm": 9.1, "700 to 1350 nm": 1.8}, "mean_interband_ε2_from_800_to_2500_nm": 40}, "ground_state": {"method": "r²SCAN+rVV10", "program": "dft", "energy_above_hull_meV_per_atom": 56, "magnetic_order": "none"}, "notes_on_the_results": {"notes": ["In this method it is a semimetal, whose few free carriers depend on how the Fermi level is smeared. Their plasma energy comes out about 0.9 eV (0.9 across c and 0.7 along c), which is too rough to count as a value, and the plasmon gets none either.", "Up to 8 eV, the mean ε₂ of the transitions between bands has local peaks of 60 at 1.6 eV and 5.1 at 6.6 eV. It is already over 1 at 0.3 eV, the lowest energy that is looked at, so no onset is given.", "The absorption of a small sphere of it in water has no strong, clear peak between 0.5 and 5 eV, but rises to 196 μm² per μm³ by 5 eV. The sphere's plasmon needs ε₁ near −3.5 and a small ε₂.", "From 1.70 eV to 1.90 eV, ε₁ is negative for one polarisation and positive for another. But to count as hyperbolic it has to be larger in size than ε₂ in both, and no such range is 0.05 eV wide. Within that stretch it comes nearest at 1.82 eV, where ε is −9.6 + 53i across c and 11 + 64i along c.", "The remaining notes are on the crystal's structure and ground state.", "The ground state's bands, in r²SCAN+rVV10, touch or overlap only slightly, and that functional can close a real gap."]}, "run_times": {"this_property": ["r²SCAN+rVV10 single point with independent-particle optics (10 atoms, 200 k-points, 152 bands, k·p interpolation between the k-points): 75 s on 4 vCPUs (AMD EPYC)."]}}